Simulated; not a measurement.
{"property": "capture of carriers at a defect's level", "host": "wurtzite AlN", "formula": "AlN", "space_group": "P6_3mc", "defect": "Si on a site of Al next to a vacancy of N", "symbol": "Si_Al–v_N", "level": "(-1/-2)", "method": "Every value is calculated by DFT, and not measured, in our plane-wave PAW DFT code. Each is under its method's name: the screened hybrid HSE06; DD-r²SCAN, which is r²SCAN with a share of 1/ε∞ = 0.236 of unscreened exact exchange; the middle-range hybrid HISS; or plain r²SCAN, whose gap is too narrow. The cell has 160 sites, on r²SCAN's lattice, with one mean-value k-point and smooth cutoffs centred on 480 eV (HSE06 and HISS) and 510 eV (DD-r²SCAN and r²SCAN). Each charge's start came from a search of many sites, shapes and spins in r²SCAN and HSE06, on an earlier build. HSE06 relaxed those starts. To find two states that a downhill path joins, one charge's structure is then given the other charge and relaxed. Each method relaxed both states at those spins, and followed each along the line through the minima, with closed shells kept unpolarised. Lower electronic states were searched for at both minima's structures, and not at the other points. The points take a looser SCF tolerance than the default, which moved a test's energy by under 0.2 meV. Where the carrier leaves its orbital on the defect, the difference of the two curves is extended as a straight line. Levels have Kumagai and Oba's correction (Phys. Rev. B 89, 195205), and count from that method's own band edges. The ions beyond the cell are added, as a second vibration that a point charge displaces, to the relaxation energies, Huang–Rhys factors, light, barriers and cross-sections. Cross-sections follow Alkauskas, Yan and Van de Walle (Phys. Rev. B 90, 075202), on each method's anharmonic curves. All take HSE06's electron–phonon coupling with the bands within 26 meV of the edge, uncorrected for the cell's charge, and a point charge's Sommerfeld factor at HSE06's harmonic mean mass. That analysis is by our own code. There is no spin–orbit coupling, dispersion term, vibrational entropy or narrowing of the gap by vibrations.", "lab_check": {"result": "This kind missed most of the marks that were set before it was compared with measurements. Only its levels passed. The figures are HSE06's, mostly for Si, Ge and GaN, and no gate oxide or silicon nitride was checked.", "levels": "Passed in HSE06 and DD-r²SCAN, and missed in the other two. 55 of 57 were found, and missed by 0.13 eV on average (10% of the gap), and by up to 0.67. DD-r²SCAN's missed by 0.13, HISS's by 0.18 and r²SCAN's by 0.28. Differences within a host missed by 0.14 eV, which is 90% of their mean size, though those over 0.2 eV had the right sign in 93% of pairs. The only three in oxides (Ga₂O₃ and ZnO) were all about 0.4 eV too shallow (34 to 71% of their depth). HSE06's gaps of GaN and AlN are 8% too narrow, and the other hybrids' 5 to 16% too wide. Oxides' gaps may be further off.", "relaxation_energies": "Missed. 20 were too large by 0.17 eV on average (53% of the measured mean), as an offset and not a factor, and the other hybrids' were larger still. In GaN about 0.07 eV of that comes from how the measured ones are defined. Changes within a host were good to 28%, and those over 0.1 eV had the right sign in 96% of pairs. Ten phonon energies were 37% too low, largely as they leave out the ions beyond the cell.", "light": "Missed. All 16 energies were too low, by 0.45 eV on average (17%; DD-r²SCAN's missed by 12% and HISS's by 11%) and by up to 1.3 in ZnO, though changes over 0.2 eV within a host all had the right sign. Ten widths in GaN were within 11% on average, but their order was unreliable.", "cross_sections": "Missed badly. 30 of 44 got a value. The 16 that release under three times their relaxation energy were off by a median factor of 10, and by up to 10⁵. The other 14 were off by a median factor of about 6,000, and by up to 10¹⁰ or more, nearly all too low, as were all 7 at attractive centres.", "barriers": "Missed. The cross-sections' own had a value for only 11, which missed by 0.02 eV on average, or as much as their size. Of the 16 classical barriers on the curves, 8 were under 0.1 eV, and the rest were 0.12 to 2.3 eV. So a high barrier or a small cross-section here doesn't show that the real capture is slow."}, "known_error": "A random sample, of 69 levels of 25 defects, was repeated in HSE06 in a cell about twice as large, at one k-point. In gaps over 2 eV the levels moved by 0.3% of the gap on average, the relaxation energies by 1.5% of their mean and the barriers by 5% of theirs. In narrower gaps those were 1.3%, 7% and 27%, the last mostly in a few cases. Cross-sections typically moved under twofold, but at worst by over 10⁵ (in Ge). By the later, fuller set of those repeats, about one in nine distances between the minima, and one in seven Huang–Rhys factors, moved by 10% or more. Searching 26 crossings in all coordinates changed their barriers by about 20% of their mean, and lowered 5 by over 0.1 eV. In a small cell, VASP's HSE06 repeated 172 sums of the two relaxation energies to 0.3% of their mean in the wider gaps, and to 0.5% in the narrower. In one more it ended in another electronic state, and was 55% higher. A barrier that rests on an extended curve is rough. Searching 61 defects again, with three times the random moves, found a lower state at 7 of their 183 stable charges (4%).", "definitions": "Q is the mass-weighted distance along the straight line from the higher charge's minimum (x = 0) to the lower's (x = 1). A charge's relaxation energy is its energy at the other's structure above its own minimum. Its phonon energy is from the cell's curvature along Q about that minimum, and its Huang–Rhys factor counts the phonons in its relaxation. A barrier on the curves is the least classical energy at which the two states meet, with the carrier at its band's edge. Tunnelling or a crossing off the line can make a real activation energy far lower, and a repulsive centre's field adds to it. Marcus's is (released − λ)²/4λ, for the mean relaxation energy λ, where the two are within twofold. A capture is inverted if it releases more than the final charge's relaxation energy. Light's energies are vertical ones, between the level and that band's edge. They're given where they lie in the gap and both charges keep the carrier on the defect, and don't show that it glows. A width is at half height, for a Gaussian. It takes one vibration along the line for all those in the cell, and so is narrower than they would give wherever soft and stiff ones both take part. A cross-section is for direct capture by many phonons alone, into one final structure, and is the coefficient over √(3kT/m), with the density-of-states mass. It leaves out capture through excited or hydrogen-like states, other vibrations, Auger capture and light, so a real one can be far larger. The carrier is taken to be in its band, though many oxides trap holes by themselves. A host's atom between the sites, with an empty site beside it, has sometimes just swung aside by about 1 Å, with its bonds whole. A small v is a vacancy.", "notes_with_values_in_HSE06_unless_they_name_another_method": ["Some of these results are doubtful; see the notes after them."], "band_gap_eV": {"HSE06": 5.59, "DD-r²SCAN": 6.65, "HISS": 6.62, "r²SCAN": 4.91}, "level_above_valence_band_eV": {"HSE06": 5.33, "DD-r²SCAN": 6.03, "HISS": 6.0, "r²SCAN": 4.83}, "distance_between_the_minima_u½Å": {"HSE06": 1.24, "DD-r²SCAN": 1.3, "HISS": 1.3, "r²SCAN": 1.26}, "longest_move_of_an_atom_Å": {"HSE06": 0.11, "DD-r²SCAN": 0.13, "HISS": 0.13, "r²SCAN": 0.11}, "part_of_each_relaxation_energy_from_ions_beyond_the_cell_eV": 0.2, "states": [{"charge": -1, "net_spin_μB": 1, "structure_in_HSE06": "One Si lies on a 4-fold site of Al, with 3 N at 1.83 to 1.87 Å. A 4-fold site of N is empty, 1.86 Å from the Si.", "relaxation_energy_eV": {"HSE06": 0.73, "DD-r²SCAN": 0.77, "HISS": 0.79, "r²SCAN": 0.73}, "phonon_energy_meV": {"HSE06": 53, "DD-r²SCAN": 53, "HISS": 54, "r²SCAN": 52}, "Huang_Rhys_factor": {"HSE06": 12.0, "DD-r²SCAN": 13.0, "HISS": 13.0, "r²SCAN": 12.0}}, {"charge": -2, "net_spin_μB": 0, "structure_in_HSE06": "One Si lies on a 4-fold site of Al, with 3 N at 1.85 to 1.91 Å and 1 Al at 2.61 Å. A 4-fold site of N is empty, 1.77 Å from the Si. Of the host's other atoms, these have drawn together: Al–Al from 3.11 to 2.60 Å and Al–Al from 3.11 to 2.61 Å.", "relaxation_energy_eV": {"HSE06": 0.69, "DD-r²SCAN": 0.74, "HISS": 0.76, "r²SCAN": 0.69}, "phonon_energy_meV": {"HSE06": 53, "DD-r²SCAN": 53, "HISS": 54, "r²SCAN": 52}, "Huang_Rhys_factor": {"HSE06": 11.0, "DD-r²SCAN": 12.0, "HISS": 12.0, "r²SCAN": 11.0}}], "electron_capture": {"reaction": "Si_Al–v_N(-1) + e⁻ → Si_Al–v_N(-2)", "centre": "repulsive", "energy_released_eV": {"HSE06": 0.26, "DD-r²SCAN": 0.62, "HISS": 0.62, "r²SCAN": 0.07}, "barrier_on_the_curves_eV": {"HSE06": 0.07, "DD-r²SCAN": 0.01, "HISS": 0.01}, "Marcus's_barrier_eV": {"HSE06": 0.07, "DD-r²SCAN": 0.01, "HISS": 0.01, "r²SCAN": 0.14}, "absorbed_light_that_frees_the_carrier_eV": {"HSE06": 0.99, "DD-r²SCAN": 1.4, "HISS": 1.41, "r²SCAN": 0.8}, "doubts_on_the_cross_section": "With the coupling at Si_Al–v_N(-1) instead, HSE06 gives 1.3e-19 cm².", "direct_multiphonon_cross_section_at_300_K_cm²": {"HSE06": 1e-20, "DD-r²SCAN": 9.6e-20, "HISS": 9e-20, "r²SCAN": 5.6e-22}, "its_range_among_the_hybrids_in_decades": 1.0, "in_HSE06": {"coupling_eV_per_u½Å": 0.0027, "coupling_taken_at": "Si_Al–v_N(-2)", "Sommerfeld_factor_at_300_K": 0.0077, "coefficient_at_300_K_cm³_per_s": 2.2e-13, "cross_section_cm²": {"150 K": 2e-21, "450 K": 2.4e-20}, "its_activation_energy_near_300_K_eV": 0.06}}, "hole_capture": {"reaction": "Si_Al–v_N(-2) + h⁺ → Si_Al–v_N(-1)", "centre": "attractive", "energy_released_eV": {"HSE06": 5.33, "DD-r²SCAN": 6.03, "HISS": 6.0, "r²SCAN": 4.83}, "barrier_rests_on_an_extended_curve_in": "HSE06, DD-r²SCAN, HISS and r²SCAN", "barrier_on_the_curves_eV": {"HSE06": "over 2.5", "DD-r²SCAN": "over 2.5", "HISS": "over 2.5", "r²SCAN": "over 2.5"}, "Marcus's_barrier_eV": {"HSE06": "over 2.5", "DD-r²SCAN": "over 2.5", "HISS": "over 2.5", "r²SCAN": "over 2.5"}, "emitted_light_eV": {"HSE06": 4.61, "DD-r²SCAN": 5.25, "HISS": 5.21, "r²SCAN": 4.11}, "its_width_at_0_K_eV": {"HSE06": 0.53, "DD-r²SCAN": 0.55, "HISS": 0.55, "r²SCAN": 0.53}, "doubts_on_the_cross_section": "In HSE06 the capture releases over three times its relaxation energy, where one vibration gives far too little, and other routes usually take over. An attractive centre often captures much faster through its hydrogen-like states.", "direct_multiphonon_cross_section_at_300_K_cm²": {"HSE06": "under 1e-24", "DD-r²SCAN": "under 1e-24", "HISS": "under 1e-24", "r²SCAN": "under 1e-24"}, "in_HSE06": {"coupling_eV_per_u½Å": 0.0039, "coupling_taken_at": "Si_Al–v_N(-1)", "Sommerfeld_factor_at_300_K": 32.0}}, "agreement_between_methods": {"the_level_lies": {"in the gap's upper half": "HSE06, DD-r²SCAN, HISS and r²SCAN"}, "the_lower_barrier_on_the_curves_is": {"the electron's": "HSE06, DD-r²SCAN, HISS and r²SCAN"}, "the_electron's_capture_is": {"not inverted": "HSE06, DD-r²SCAN, HISS and r²SCAN"}, "the_hole's_capture_is": {"inverted": "HSE06, DD-r²SCAN, HISS and r²SCAN"}, "range_of_λ_among_the_hybrids_as_percent_of_its_mean": 9}, "atoms_in_HSE06": {"orbital_that_takes_the_carrier": "By Löwdin's projections at x = 0.5 and one k-point, which can make like atoms differ, it has 18% on Al3 (mostly p), 18% on Al2 (mostly p), 16% on Al1 (mostly p) and 8% on Si1 (mostly p), and 4% on the half of the atoms that is furthest from the defect.", "bonds_and_near_distances_that_change_most_Å_from_-1_to_-2": ["Al1–Si1 2.779 → 2.608", "Al1–Al3 2.716 → 2.606", "Al1–Al2 2.706 → 2.601", "Al3–Si1 3.079 → 2.979", "Al2–Si1 3.077 → 2.978", "Al1–N5 2.007 → 2.089", "N4–Al1 2.002 → 2.078", "Al2–Al3 3.000 → 3.074", "Al1–N6 2.004 → 2.073"], "shortest_distances_between_a_vacancy's_neighbours_Å": ["Al–Al 2.71 → 2.60 (3.11 in the perfect crystal)", "Al–Al 2.72 → 2.61 (3.11 in the perfect crystal)", "Al–Si 2.78 → 2.61 (3.07 in the perfect crystal)", "Al–Si 3.08 → 2.98 (3.07 in the perfect crystal)", "Al–Si 3.08 → 2.98 (3.07 in the perfect crystal)", "Al–Al 3.00 → 3.07 (3.11 in the perfect crystal)"], "columns": "atom | place at x = 0, in Å from the defect's middle | move to x = 1, in Å | moments at x = 0 and 1, in μB | Bader charges likewise", "nearest_atoms": ["Si1 | 0.04 -0.02 -0.93 | 0.01 -0.01 0.09 | 0.08 0.00 | 1.57 1.35", "Al1 | 1.23 -0.71 1.49 | -0.09 0.05 -0.04 | 0.19 0.00 | 2.21 2.25", "Al2 | 0.03 1.71 1.61 | 0.07 0.00 -0.04 | 0.14 0.00 | 1.51 1.26", "N1 | 1.49 -0.86 -1.67 | 0.00 0.00 0.02 | 0.00 0.00 | -2.48 -2.48", "Al3 | -1.48 -0.88 1.61 | 0.03 -0.06 -0.04 | 0.14 0.00 | 1.53 1.26", "N2 | -0.03 1.71 -1.60 | -0.01 0.01 0.01 | 0.02 0.00 | -2.46 -2.46", "N3 | -1.50 -0.83 -1.60 | -0.01 0.01 0.00 | 0.02 0.00 | -2.46 -2.46", "N4 | 1.48 -2.61 0.92 | 0.02 -0.03 0.00 | 0.03 0.00 | -2.48 -2.49", "N5 | 3.02 0.02 0.92 | 0.04 -0.01 0.00 | 0.03 0.00 | -2.48 -2.48", "N6 | 1.52 -0.88 3.46 | 0.00 0.00 0.01 | 0.02 0.00 | -2.50 -2.50", "N7 | 1.52 2.75 0.94 | 0.04 0.07 0.00 | 0.05 0.00 | -2.50 -2.52"]}, "curves_in_HSE06": {"columns": "x | Q in u½Å | the cell's energy in eV above its own minimum, of Si_Al–v_N(-1) | of Si_Al–v_N(-2). Brackets mark a point that the curve leaves out, as one charge's electrons are changing their state there or before it, and a dash one that wasn't obtained.", "points": ["-2.38 | -2.96 | (2.242) | –", "-1.70 | -2.12 | 1.382 | (2.808)", "-1.09 | -1.36 | 0.591 | (1.939)", "-0.52 | -0.65 | 0.136 | 1.085", "0.00 | 0.00 | 0.000 | 0.489", "0.25 | 0.31 | 0.032 | 0.280", "0.50 | 0.62 | 0.130 | 0.126", "0.75 | 0.93 | 0.294 | 0.032", "1.00 | 1.24 | 0.525 | 0.000", "1.52 | 1.90 | 1.235 | 0.146", "2.06 | 2.56 | 2.273 | 0.609", "2.59 | 3.22 | 3.640 | 1.409", "3.14 | 3.91 | (5.223) | 2.611"]}, "host_crystal": {"primitive_cell_Å": ["3.1071 0.0000 0.0000", "-1.5536 2.6908 0.0000", "0.0000 0.0000 4.9789"], "supercell_matrix": [[-4, 0, 0], [1, -2, 2], [2, 5, 0]], "nearest_image_Å": 12.4, "means_over_directions_in_r²SCAN": {"optical_permittivity": 4.24, "static_permittivity": 8.23, "mean_longitudinal_optical_phonon_meV": 113}, "masses_of_one_band_and_valley_in_HSE06": {"electron": {"density_of_states": 0.3, "harmonic_mean": 0.3}, "hole": {"density_of_states": 1.6, "harmonic_mean": 0.64}}}, "notes_on_the_results": {"notes_with_values_in_HSE06_unless_they_name_another_method": ["This Si_Al–v_N(-2) lies 0.18 eV above the lowest that was found at that charge, and so is metastable. The level between the two charges' lowest states is at 5.16 eV from the valence band's edge.", "Si_Al–v_N(-2) is never the lowest charge (a negative U), by at least 0.01 eV: -1 and -3 are equal at 5.14 eV from the valence band's edge.", "At the other charge's structure Si_Al–v_N(-2) has a lower electronic state than the one whose values are given: by 0.11 eV in DD-r²SCAN (net spin 0 μB) and 0.09 eV in r²SCAN (net spin 0 μB)."]}, "run_times": ["HSE06 relaxation and search for lower electronic states in our DFT code, 4 runs (159 atoms): 17 to 30 s each on one H100.", "HSE06 in our DFT code: both charges' relaxations, the points of both curves, and the searches for lower electronic states (159 atoms): 125 s on one H100.", "HSE06 relaxation of the perfect supercell, and band edges in the primitive cell, in our DFT code (160 atoms): 16 s on one H200.", "HSE06 electron–phonon couplings with the band edges in our DFT code (159 atoms): 88 s on one H100.", "DD-r²SCAN in our DFT code: both charges' relaxations, the points of both curves, and the searches for lower electronic states (159 atoms): 250 s on one H100.", "DD-r²SCAN relaxation of the perfect supercell, and band edges in the primitive cell, in our DFT code (160 atoms): 17 s on one H200.", "HISS in our DFT code: both charges' relaxations, the points of both curves, and the searches for lower electronic states (159 atoms): 177 s on one H100.", "HISS relaxation of the perfect supercell, and band edges in the primitive cell, in our DFT code (160 atoms): 34 s on one H200.", "r²SCAN in our DFT code: both charges' relaxations, the points of both curves, and the searches for lower electronic states (159 atoms): 717 s on 32 vCPUs (AMD EPYC 9755).", "r²SCAN relaxation of the perfect supercell, and band edges in the primitive cell, in our DFT code (160 atoms): 12 s on one H200."]}